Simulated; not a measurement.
{"formula": "RbGdSiSe4", "space_group": "P2_1", "property": "electric field gradients and quadrupole couplings", "method": {"name": "r²SCAN+rVV10", "program": "dft", "known_error": "In our tests on 74 crystals, none a known magnet or with a U, 83 quadrupole couplings lay typically 10% from the measured ones, but small ones can be far off, and in four salts with nearly degenerate d orbitals Fe's Mössbauer splittings were mostly 1.6 to 3 times too large."}, "notes": ["The gradients are for atoms at rest. Vzz is the tensor's principal value of largest size. A coupling is the size of eQVzz/h, for the isotope's tabulated quadrupole moment Q (Stone, IAEA, INDC(NDS)-0833, 2021). A site's number counts its element's sites in the structure's order.", "Spin–orbit coupling is left out, which can move the gradients at and beside Gd. In our tests it moved some heavy elements' by next to nothing, and Bi's in Bi₂Se₃ by over half.", "The gradient at Gd is less sure than the known error says: in our tests on three metals, Gd's was 0.4 to 1.6 times the measured one.", "The gradients are those of the magnetic state, whose order, uneven filling of the orbitals or slight distortion can give a site a gradient or an asymmetry that the structure's symmetry forbids. Where it makes a site's atoms differ, the largest is given. An NQR line leaves out the hyperfine field of that order, which would split it.", "The remaining notes are on the crystal's structure and ground state.", "The gap in r²SCAN+rVV10 is typically 20 to 30% too narrow, by our tests.", "r²SCAN+rVV10 can choose the wrong magnetic order, or give one to a crystal that really has none."], "caution": "The crystal's structure or ground state is in some doubt; see the notes after the results.", "structure": {"cell": {"a": 6.642, "b": 6.955, "c": 9.195, "beta": 108.84}, "sites": [["Rb", "2a", 0.2411, 0, 0.4375], ["Gd", "2a", 0.2684, 0.0179, 0.95], ["Si", "2a", 0.2886, 0.4818, 0.1752], ["Se", "2a", 0.0779, 0.4283, 0.9301], ["Se", "2a", 0.0942, 0.4852, 0.3346], ["Se", "2a", 0.464, 0.7433, 0.7791], ["Se", "2a", 0.4915, 0.7519, 0.205]], "relaxed_in": "r²SCAN+rVV10", "starting_structure": "a guess, made by putting other elements into another crystal's structure, and relaxing or resizing it with learned potentials"}, "values": {"sites": {"Rb": {"Vzz_1e21_V_per_m2": 2.54, "asymmetry": 0.39, "Vzz_axis": "at 62° to its shortest bond (to Se)", "isotope": "87Rb", "quadrupole_coupling_size_MHz": 8.21, "highest_NQR_line_MHz": 4.21}, "Gd": {"Vzz_1e21_V_per_m2": -7.13, "asymmetry": 0.72, "isotope": "155Gd", "quadrupole_coupling_size_MHz": 219, "highest_NQR_line_MHz": 119}, "Si": {"Vzz_1e21_V_per_m2": -0.82, "asymmetry": 0.64}, "Se1": {"Vzz_1e21_V_per_m2": 22.3, "asymmetry": 0.28}, "Se2": {"Vzz_1e21_V_per_m2": 26.0, "asymmetry": 0.3}, "Se3": {"Vzz_1e21_V_per_m2": 22.1, "asymmetry": 0.16}, "Se4": {"Vzz_1e21_V_per_m2": 23.1, "asymmetry": 0.09}}}, "ground_state": {"method": "r²SCAN+rVV10", "program": "dft", "energy_above_hull_meV_per_atom": 0, "magnetic_order": "antiferromagnetic", "kind_of_order_is_decided_in_this_method": false}, "notes_on_the_results": {"notes": ["The remaining notes are on the crystal's structure and ground state.", "The magnetic order is undecided, since the lowest states are too close to rank with confidence."]}, "run_times": {"this_property": ["r²SCAN+rVV10 single point with electric field gradients (14 atoms, 96 k-points, spin-polarised): 98 s on 16 vCPUs (Intel Xeon)."]}}